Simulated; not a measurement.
{"formula": "K2Np3O8(SeO3)2", "space_group": "P-1", "property": "band gap", "method": {"name": "HSE06, without phonons or spin–orbit coupling", "program": "dft", "known_error": "We have no test on such magnets, and in our tests on four magnetic dioxides of actinides HSE06 missed the measured gap by 0.3 eV on average."}, "notes": ["Whether the gap is direct is judged in the zone of the magnetic cell, which is twice as large as the crystal's primitive cell and folds its bands.", "Spin–orbit coupling, which is left out, splits a partly filled f shell, and may change this gap markedly.", "The remaining notes are on the crystal's structure and ground state.", "A partly filled 5f shell has several states in r²SCAN, and a calculation can end in one that is up to 0.1 eV per atom above the lowest, with another gap and another ranking of the magnetic orders.", "The ground state's moments on neptunium are the spins alone, without the orbital moments that spin–orbit coupling brings. The real moments on neptunium, and their order, may be quite different, or they may vanish.", "r²SCAN puts the filled 5f levels of neptunium too high and the empty ones too low, so the real gap may be much wider than r²SCAN's, as it was by 1.5 to 2 eV in our tests of three dioxides.", "r²SCAN can choose the wrong magnetic order, or give one to a crystal that really has none."], "caution": "The crystal's structure or ground state is in some doubt; see the notes after the results.", "structure": {"cell": {"a": 7.002, "b": 6.889, "c": 8.149, "alpha": 105.5, "beta": 102.2, "gamma": 101.06}, "sites": [["K", "2i", 0.2893, 0.6208, 0.1558], ["Np", "1a", 0, 0, 0], ["Np", "2i", 0.4095, 0.8211, 0.7701], ["Se", "2i", 0.1584, 0.3146, 0.4448], ["O", "2i", 0.045, 0.7333, 0.733], ["O", "2i", 0.0501, 0.2189, 0.9229], ["O", "2i", 0.2623, 0.5715, 0.4815], ["O", "2i", 0.3134, 0.9727, 0.0148], ["O", "2i", 0.2903, 0.1936, 0.3165], ["O", "2i", 0.3891, 0.0299, 0.6839], ["O", "2i", 0.4247, 0.6048, 0.8497]], "relaxed_in": "r²SCAN", "starting_structure": "a guess, made by putting other elements into another crystal's structure, and relaxing or resizing it with learned potentials"}, "values": {"band_gap_eV": 3.36, "gap_type": "indirect, but nearly direct", "least_direct_gap_eV": 3.37, "band_gap_with_spin_orbit_eV": null, "sizes_of_the_largest_moments_within_atomic_spheres_μB": {"Np": 0.83}}, "ground_state": {"method": "r²SCAN", "program": "dft", "energy_above_hull_meV_per_atom": 0, "band_gap_eV": 1.08, "band_gap_with_spin_orbit_eV": 0.74, "magnetic_order": "antiferromagnetic"}, "notes_on_the_results": {"notes": ["HSE06 with spin–orbit coupling isn't set up here for magnets. The change that the coupling makes in r²SCAN would leave a gap of 3.02 eV, but what it does to this partly filled shell there needn't hold in HSE06.", "The remaining notes are on the crystal's structure and ground state.", "The crystal's relaxation moved far from the starting structure.", "The ground state's band edges weren't searched for again with spin–orbit coupling, so its gap with that may be too wide."]}, "run_times": {"this_property": ["HSE06 single point with band energies, 2 runs (42 atoms, 12 k-points, bands at 8 k-points, spin-polarised): 26 to 35 min each on 32 vCPUs (Intel Xeon).", "PBEsol+U single point, 2 runs (42 atoms, 4 k-points, spin-polarised): 44 s to 2.5 min each on 4 vCPUs (Intel Xeon).", "PBEsol+U search for the lowest filling of the orbitals (42 atoms, 4 k-points, spin-polarised, light settings): 5.8 min on 4 vCPUs (Intel Xeon).", "Together these used 33 vCPU-hours."]}}